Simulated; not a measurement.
{"formula": "FePd3", "space_group": "I4/mmm", "property": "relaxed structure and formation energy", "method": {"name": "r²SCAN", "program": "dft", "known_error": "On magnetic metals in our tests, it missed measured formation enthalpies by 0.08 eV per atom and volumes by 2% on average. Its competing phases and elements may have used any of our builds. Put on one zero, their energies agreed within 0.13 meV per atom in nine of ten, but about one magnetic run in fifty ended in another state."}, "notes": ["A learned potential took the relaxation's first steps, and DFT finished it. No distortion of lower symmetry was looked for, except any that an order of spins or orbitals brings, so the crystal may be unstable against one.", "The hull is built from a list of measured and predicted phases of these elements, in the same method. Most of those were relaxed by a learned potential and then loosely by DFT, which in a few left the potential's cell as it was.", "In our tests the cohesive energies of 22 transition metals missed by 0.4 eV per atom on average, and a compound carries its elements' errors in proportion.", "The states at the Fermi level are averaged over about 0.1 eV.", "A label such as Pd1 counts that element's sites, in the structure's order.", "The formation energy is relative to ferromagnetic bcc Fe and fcc Pd (ferromagnetic in r²SCAN, unlike the real metal; the moments lower that metal by about 10 meV per Pd atom).", "r²SCAN puts the magnetic metals Cr, Fe and Co too low in energy beside many of their compounds, so one that has been made can seem unstable, most of all where that element is among its competing phases. In our tests, the formation energies of CoSb, Co₂P, Zr₂Co, HfCo₂, FeGe, FeSi and Cr₃Si lay about 0.1 to 0.2 eV per atom above measured ones, but those of Pt's alloys with Cr or Fe (CrPt₃, FePt, FePt₃ and Fe₃Pt) lay about as far below.", "r²SCAN can give a metal moments that are too large, or that the real one lacks, and can choose the wrong order."], "caution": "Some of these results are doubtful; see the notes after them.", "structure": {"cell": {"a": 3.883, "c": 7.633}, "sites": [["Fe", "2a", 0, 0, 0], ["Pd", "2b", 0, 0, 0.5], ["Pd", "4d", 0, 0.5, 0.25]], "relaxed_in": "r²SCAN", "before_relaxation": {"source": "a calculated one from the Open Quantum Materials Database", "space_group": "Fm-3m", "cell": {"a": 6.198}, "sites": [["Fe", "4a", 0, 0, 0], ["Pd", "4b", 0.5, 0.5, 0.5], ["Pd", "8c", 0.25, 0.25, 0.25]]}}, "values": {"formation_energy_eV_per_atom": -0.152, "energy_above_hull_meV_per_atom": 6, "cohesive_energy_eV_per_atom": 4.39, "band_gap_eV": 0.0, "states_at_fermi_level_per_eV_per_atom": 0.46, "unenhanced_sommerfeld_coefficient_mJ_per_K2_per_mol_of_atoms": 1.09, "density_g_per_cm3": 10.83, "volume_Å3_per_atom": 14.38, "magnetic_order": "ferromagnetic", "kind_of_order_is_decided_in_this_method": true, "net_moment_μB_per_formula_unit": 4.15, "dimensions_of_bonding": 3, "is_polar": false, "nearest_neighbours_Å": {"Fe–Pd": 2.72, "Pd–Pd": 2.72}, "neighbours": {"Fe": "12 Pd (8 at 2.72 and 4 at 2.75 Å) [cuboctahedron]", "Pd1": "8 Pd at 2.72 Å and 4 Fe at 2.75 Å [cuboctahedron]", "Pd2": "4 Fe at 2.72 Å and 8 Pd (4 at 2.72 and 4 at 2.75 Å) [cuboctahedron]"}, "shortest_distances_of_other_pairs_Å": {"Fe–Fe": 3.88}, "lowest_mixture_of_other_formulas": [{"formula": "Fe2Pd7", "space_group": "Fmmm", "share_of_atoms": 0.75, "formation_energy_eV_per_atom": -0.157, "structure_is_by_analogy": true}, {"formula": "FePd2", "space_group": "I4/mmm", "share_of_atoms": 0.25, "formation_energy_eV_per_atom": -0.161, "structure_is_from": "Alexandria"}], "energy_above_that_mixture_meV_per_atom": 6}, "measured": ["Measured on FePd3 (Pm-3m): Sommerfeld coefficient 8.17 mJ/(K²·mol of atoms) (atomically ordered alloy).", "Measured on FePd3 (Pm-3m): band gap 0 eV (a metal, no gap).", "Measured on FePd3 (Pm-3m): formation enthalpy -63.99 kJ/mol (high-temperature direct synthesis calorimetry).", "Measured on FePd3 (Cu3Au type, Pm-3m): saturation moment per atom 1.06 μB (300 K).", "Measured on FePd3 (Pm-3m): saturation moment per atom 1.147 μB (experimental moment per unit cell).", "Measured on FePd3 (Pm-3m): saturation moment per atom 1.09 μB (experimental moment per formula unit)."], "notes_on_the_results": {"notes": ["The crystal's relaxation began in space group Fm-3m with 4 atoms in the primitive cell, and didn't keep that symmetry.", "Another structure of this formula, one built by analogy with a form of MnPd₃, in space group I4/mmm too but with its atoms arranged differently, lies 6 meV per atom below the crystal. That structure has a formation energy of −0.158 eV per atom and 14.4 Å³ per atom, and is listed with 8 atoms in its primitive cell. On its own mesh of k-points, that structure's gap is zero in r²SCAN.", "Another structure of this formula, one from the Materials Project in space group Pm-3m, lies 4 meV per atom below the crystal, which counts as a tie, and has nearly the same volume.", "The relaxed crystal is itself among the listed phases, one built by analogy with a form of FeNi₃."]}, "run_times": {"relaxation_and_ground_state": ["The learned potential PET-OMat, first guess at the structure, which DFT may not use (4 atoms): 6 s on 4 vCPUs (AMD EPYC).", "r²SCAN single point, 11 runs: from 4 s (4 atoms, 9×9×9 k-mesh, light settings) to 49 s (8 atoms, 810 k-points, spin-polarised) on 4 vCPUs (Intel Xeon), summing to 3.5 min.", "r²SCAN single point, 2 runs (16 atoms, 256 k-points, spin-polarised, light settings): 16 to 21 s each on 16 vCPUs (Intel Xeon).", "r²SCAN relaxation (4 atoms, 9×9×9 k-mesh, spin-polarised, 4 steps): 9 s on 4 vCPUs (Intel Xeon).", "r²SCAN relaxation, 5 runs (spin-polarised): from 10 s (8 atoms, 384 k-points, 4 steps) to 21 s (8 atoms, 810 k-points, 4 steps) on 16 vCPUs, summing to 72 s.", "r²SCAN single point with band energies (4 atoms, 3,456 k-points, bands at 301 k-points, spin-polarised): 15 s on 16 vCPUs (Intel Xeon).", "Together these used 48 vCPU-minutes."]}}